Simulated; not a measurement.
{"formula": "Cs3Er2I9", "space_group": "P6_3/mmc", "property": "dielectric response", "method": {"name": "r²SCAN perturbation theory for the field, and r²SCAN+rVV10 finite displacements for the vibrations, at 0 K", "program": "our DFT code", "known_error": "In our tests against measurements, in r²SCAN, electronic permittivities of main-group and closed-shell compounds were typically 4% too high (65 crystals), and static ones under 20 were 4% off (85, mostly measured at room temperature), but no tested crystal had 4f in the core without being an oxide."}, "notes": ["The indices and the reflectance, at normal incidence, hold well below the gap and above the vibrations, and the polarisability is by Clausius and Mossotti's relation. A single permittivity is a mean over directions, and the single index and the reflectance follow from the mean electronic permittivity. The principal indices are listed lowest first, and the birefringence is their spread.", "Tensors have x along a and y in the plane of a and b, and a Born tensor is that of the atom at its site's listed position, with a row for each direction of the field. An element's sites are numbered in the structure's order.", "The listed frequencies are harmonic, at Γ and transverse, with each degenerate set given once. Stability away from Γ wasn't calculated.", "The values leave out spin–orbit coupling.", "The remaining notes are on the crystal's structure and ground state.", "Er is calculated as trivalent, with its 4f electrons held in the core, so their moment and levels are left out. Its PAW file is pslibrary's, regenerated with an added f projector that was set by agreement with VASP.", "The gap in r²SCAN+rVV10 is usually too narrow, but the 4f levels that are left out, above all Pr's and Tb's, can really lie inside a wide gap, and make the real one narrower still.", "With spin–orbit coupling a gap in r²SCAN+rVV10 is usually too narrow, so it needn't be nearer the real one than the gap without.", "The ground state's values with spin–orbit coupling are our DFT code's without it, plus the changes that VASP finds in r²SCAN, since our DFT code can't add it with our PAW files that hold 4f electrons in the core."], "caution": "Some of these results are doubtful; see the notes after them.", "structure": {"cell": {"a": 8.324, "c": 20.943}, "sites": [["Cs", "2b", 0, 0, 0.25], ["Cs", "4f", "1/3", "2/3", 0.0716], ["Er", "4f", "1/3", "2/3", 0.6553], ["I", "6h", 0.5015, 0.003, 0.25], ["I", "12k", 0.1623, 0.3246, 0.5837]], "relaxed_in": "r²SCAN+rVV10", "starting_structure": "a measured one from the Crystallography Open Database"}, "values": {"static_permittivity": 7.55, "electronic_permittivity": 3.58, "ionic_permittivity": 3.97, "refractive_index": 1.89, "principal_refractive_indices": [1.89, 1.89, 1.899], "birefringence": 0.009, "reflectance_below_the_gap": 0.095, "electronic_polarisability_Å3_per_formula_unit": 69.4, "static_permittivity_tensor": [[7.33, 0, 0], [0, 7.33, 0], [0, 0, 7.99]], "electronic_permittivity_tensor": [[3.57, 0, 0], [0, 3.57, 0], [0, 0, 3.61]], "born_charges_e": [{"site": "Cs1", "mean": 1.34, "tensor": [[1.4, 0, 0], [0, 1.4, 0], [0, 0, 1.22]]}, {"site": "Cs2", "mean": 1.38, "tensor": [[1.37, 0, 0], [0, 1.37, 0], [0, 0, 1.41]]}, {"site": "Er", "mean": 3.17, "tensor": [[3.02, 0, 0], [0, 3.02, 0], [0, 0, 3.47]]}, {"site": "I1", "mean": -1.2, "tensor": [[-0.69, 0, 0], [0, -1.52, 0], [0, 0, -1.39]]}, {"site": "I2", "mean": -1.14, "tensor": [[-0.79, 0, 0], [0, -1.5, -0.39], [0, -0.42, -1.14]]}], "infrared_active_frequencies_cm-1": [30, 32, 39, 40, 41, 59, 68, 70, 98, 107, 149, 156], "permittivity_that_each_adds": [0.17, 0.22, 1.65, 0.72, 0.01, 0.05, 0.19, 0.18, 0.08, 0.17, 0.16, 0.37], "other_optical_frequencies_cm-1": [7, 10, 13, 15, 21, 22, 27, 27, 32, 33, 34, 35, 36, 36, 37, 40, 40, 41, 42, 47, 49, 58, 60, 62, 63, 63, 69, 72, 81, 81, 83, 83, 97, 115, 122, 123, 145, 149, 152, 162, 165, 166], "highest_polar_longitudinal_frequency_cm-1": 168}, "ground_state": {"method": "r²SCAN+rVV10", "program": "our DFT code", "energy_above_hull_meV_per_atom": 0, "magnetic_order_without_4f_moments": "none"}, "notes_on_the_results": {"notes": ["Of the 3.97 that the ions add to the mean permittivity, 1.65 comes from the vibration at 39 cm⁻¹ (kinetic energy 74% Cs and 21% I), 0.72 from that at 40 cm⁻¹ (87% Cs and 11% I) and 0.37 from that at 156 cm⁻¹ (51% Er and 49% I). The lowest vibration that adds 0.1 or more is at 30 cm⁻¹ (54% Cs and 43% I), and adds 0.17. The polar vibrations' mean frequency, weighted by what each adds and taken over inverse squares, is 44 cm⁻¹.", "The lowest optical vibration's kinetic energy is 100% I, and the highest one's 52% I and 48% Er.", "The lowest frequency is too near zero to tell whether the crystal would distort, since for such a vibration a real one under 20 cm⁻¹ can't be told from an imaginary one.", "The structure's symmetry forbids piezoelectricity.", "The remaining notes are on the crystal's structure and ground state.", "The ground state's band edges weren't searched for again with spin–orbit coupling, so its gap with that may be too wide."]}, "run_times": {"this_property": ["Our DFT code, r²SCAN+rVV10 finite-difference Γ-point phonons with their ground state (28 atoms, 18 k-points): 27 min on 16 vCPUs (Intel Xeon).", "Our DFT code, r²SCAN DFPT permittivity and Born charges with their ground state (28 atoms, 18 k-points, 32-point k-mesh for the field's response in a reduced basis): 11 min on 16 vCPUs (AMD EPYC).", "Together these used 10 vCPU-hours."]}}